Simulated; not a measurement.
{"material": "amorphous Ge₁₃Se₅₇S₃₀", "nominal_atomic_percent": {"Ge": 13.0, "S": 30.0, "Se": 57.0}, "how_its_cells_were_made": "A learned potential (a NEP) cooled 6 melts of about 100 atoms (starting temperature 1200 K) at 0.7 K/ps, under 0.3 GPa, and another, PET-MAD, annealed them. VASP, in r²SCAN+rVV10 without spin, then relaxed each glass's atoms and volume at 0 K. The melts were cooled under a load, which was chosen to bring six trial glasses near their measured densities. So fast a quench leaves more disorder than a real glass has, and the composition may really crystallise or unmix.", "cell": "Number 4 of 6. One cell's values scatter about the glass's.", "atoms_in_the_cell": {"Ge": 13, "S": 30, "Se": 57}, "structure": {"method": "A learned potential's quench, last relaxed in r²SCAN+rVV10 by our DFT code.", "cubic_cell_side_angstrom": 14.398, "positions_angstrom": {"Ge": [[12.91, 4.84, 14.34], [4.67, 13.67, 3.09], [9.43, 4.8, 4.76], [11.15, 7.61, 13.84], [12.16, 3.97, 6.28], [12.09, 13.44, 7.82], [2.11, 1.35, 3.96], [2.53, 4.65, 4.21], [12.49, 1.93, 0.01], [1.79, 7.87, 5.56], [3.37, 13.5, 6.26], [8.3, 8.56, 14.33], [10.71, 12.49, 5.45]], "S": [[1.57, 5.68, 5.93], [1.26, 13.61, 13.68], [5.41, 13.53, 11.1], [11.53, 11.35, 7.19], [1.54, 13.89, 5.06], [13.35, 4.62, 9.39], [4.31, 5.0, 13.61], [13.35, 11.43, 3.64], [5.2, 14.21, 5.21], [3.14, 11.43, 7.0], [4.18, 5.87, 3.32], [3.26, 13.08, 13.64], [3.52, 11.22, 12.85], [11.59, 3.56, 1.25], [13.77, 2.67, 9.07], [10.5, 2.91, 5.25], [8.01, 0.59, 3.2], [7.75, 10.99, 6.31], [8.23, 10.27, 1.4], [12.9, 5.52, 4.84], [1.54, 7.96, 8.8], [3.21, 2.8, 5.27], [14.17, 3.17, 13.55], [11.86, 14.38, 5.8], [8.72, 5.8, 6.71], [10.3, 13.91, 13.52], [9.2, 7.8, 6.51], [4.85, 1.05, 11.49], [5.15, 6.48, 9.34], [8.26, 12.03, 11.33]], "Se": [[4.07, 8.55, 5.72], [3.14, 3.65, 12.3], [8.42, 13.02, 5.76], [14.06, 2.64, 6.83], [1.6, 9.66, 10.16], [2.29, 5.5, 11.11], [11.35, 4.84, 8.41], [3.43, 1.01, 2.04], [10.38, 2.01, 8.99], [8.36, 9.1, 3.3], [1.13, 6.43, 12.88], [13.38, 9.25, 4.21], [0.02, 2.32, 3.47], [12.07, 12.82, 14.17], [4.04, 12.22, 8.98], [5.7, 1.45, 13.49], [11.06, 6.19, 3.72], [6.34, 7.48, 13.44], [9.9, 9.25, 12.7], [11.24, 1.24, 12.5], [3.44, 0.06, 8.43], [9.53, 6.83, 1.02], [7.41, 4.22, 3.64], [7.64, 5.99, 12.18], [6.66, 2.91, 9.34], [11.37, 8.02, 6.89], [13.85, 6.52, 1.41], [1.1, 8.62, 3.41], [11.85, 5.83, 12.48], [8.3, 4.31, 13.74], [4.59, 10.22, 1.77], [0.7, 0.32, 11.89], [12.25, 10.1, 10.14], [14.03, 9.31, 11.44], [6.68, 10.09, 4.63], [12.85, 0.01, 1.37], [6.12, 8.23, 8.38], [5.37, 4.55, 8.25], [7.95, 8.76, 9.76], [8.37, 2.31, 7.8], [0.01, 13.61, 8.4], [1.22, 4.01, 2.28], [3.08, 9.73, 0.06], [2.74, 6.06, 0.3], [11.2, 11.6, 3.29], [5.1, 6.48, 5.24], [6.81, 13.57, 2.01], [13.07, 8.55, 0.43], [11.58, 7.97, 9.23], [14.37, 12.81, 10.57], [0.26, 8.78, 7.1], [6.95, 10.28, 11.3], [3.35, 11.67, 3.17], [8.06, 2.56, 2.12], [7.4, 13.58, 10.0], [7.87, 2.18, 12.89], [10.49, 14.06, 9.46]]}}, "density": {"method": "The volume that VASP's r²SCAN+rVV10 gave after the learned potential's quench.", "known_error": "It was about 4% under the measured density in 32 chalcogenide glasses and films.", "g_per_cm3": 3.56}, "thermal_conductivity": {"method": "Calculated by the harmonic theory of Allen and Feldman, in r²SCAN+rVV10 without spin, by our plane-wave PAW DFT code. That relaxed the cell's atoms again at its volume, to 0.003 eV/Å, and found its force constants by perturbation theory, at 300 eV and Γ. They were interpolated to 4×4×4 wavevectors, with the long-ranged forces of the Born charges. A mode's diffusivity sums its couplings to the others by the heat flux, and we gave that sum's delta function a Gaussian's standard deviation of 0.45 meV, which is four spacings of the lower half of the modes. The modes have Bose–Einstein statistics, and the structure is frozen at every temperature. Anharmonicity, the long free paths of sound waves, any electrons' heat and a film's interfaces are left out.", "known_error": "It usually reads low, and it failed its check on changes. For about 35 chalcogenide glasses and films at room temperature, it gave a median of about 0.75 of the measured value, and 0.6 to 1.15 for eight in ten. Most bulk selenides read about 0.7, as did Ge₂Sb₂Te₅, the best-measured film, while one laboratory's films and two Te-rich glasses mostly read high. It followed the changes among bulk Ge–Ga–Se glasses, but among like tellurides it did worse than assuming none. Other temperatures are unchecked, and many such glasses soften or crystallise below 600 K.", "at_300_k_w_per_m_k": 0.12, "along_x_y_and_z_at_300_k_w_per_m_k": [0.116, 0.138, 0.104], "by_temperature_w_per_m_k": {"100 K": 0.111, "150 K": 0.116, "200 K": 0.118, "250 K": 0.119, "300 K": 0.12, "400 K": 0.12, "500 K": 0.121, "600 K": 0.121}}, "dielectric_response": {"method": "Perturbation theory in r²SCAN+rVV10 by our DFT code, on one shifted k-point, with the ions' part from the harmonic modes at Γ. One soft mode can dominate that part in a cell.", "known_error": "These weren't checked against measurements, and defect levels in a quenched cell's gap can inflate them. In 99 chalcogenide cells the electronic constant was a median 6% above that of a method in VASP, and the static one 9%.", "electronic_dielectric_constant": 5.89, "static_dielectric_constant": 7.14, "mean_born_charges_e": {"Ge": 2.29, "S": -0.65, "Se": -0.18}}, "run_times": ["r²SCAN+rVV10 relaxation, perturbation theory with a field and Allen–Feldman sums in our DFT code (100 atoms): 827 s on 16 vCPUs (AMD EPYC)."]}